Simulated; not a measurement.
{"formula": "Zn3Sb4O6F6", "space_group": "I-43m", "property": "second-order optical susceptibility", "method": {"name": "r²SCAN perturbation theory to third order, for the electrons at low frequency with the ions held", "program": "The DFT code, with our own scripts for the figures over directions", "known_error": "In our tests on 17 crystals with gaps over 1.5 eV in r²SCAN, a main entry was typically 15% from the one measured with infrared light and at worst 3 times it, in NaNO₂, and small entries were far rougher."}, "notes": ["The response has local fields but no excitons, and keeps r²SCAN's own gap, which is about 3.9 eV on its k-mesh, though a mesh can miss the band edges.", "d is half of χ⁽²⁾, in Voigt's notation with x, y and z along a, b and c. Symmetry, and Kleinman's at low frequency, gives the entries that aren't listed, and all change sign in the inverted crystal.", "A powder's d is Kurtz and Perry's root mean square over orientations, which ignores phase matching. The largest d is a size, without its sign.", "Miller's ratio is the powder's d over the cube of the mean linear susceptibility.", "A direction in square brackets is a lattice vector's.", "r²SCAN can make the gap of an oxide of Zn far too narrow and the electrons' response too large, as in our tests it made ZnO's d₃₃ three times what Zu et al. (arXiv:2304.14532) measured.", "The values leave out spin–orbit coupling.", "The remaining notes are on the crystal's structure and ground state.", "The gap in r²SCAN is typically 20 to 30% too narrow, by our tests."], "caution": "Some of these results are doubtful; see the notes after them.", "values": {"powder_d_pm_per_V": 1.06, "largest_d_with_pump_and_harmonic_polarised_alike_pm_per_V": 1.44, "light_polarised_for_that_d": "along [111]", "d_pm_per_V": {"d14": -1.25}, "refractive_index": 1.863, "miller_ratio_pm_per_V": 0.07}, "structure": {"cell": {"a": 8.167}, "sites": [["Zn", "6b", 0, 0.5, 0.5], ["Sb", "8c", 0.1608, 0.1608, 0.1608], ["O", "12e", 0.2498, 0, 0], ["F", "12d", 0.25, 0.5, 0]], "relaxed_in": "r²SCAN", "starting_structure": "a measured one from the Crystallography Open Database"}, "ground_state": {"method": "r²SCAN", "program": "dft", "energy_above_hull_meV_per_atom": 0, "magnetic_order": "none"}, "notes_on_the_results": {"notes": ["A vibration at Γ is imaginary, at 40i cm⁻¹, so in r²SCAN the crystal would distort, unless zero-point motion or heat holds it. The values are for the structure as it stands."]}, "run_times": {"this_property": ["r²SCAN DFPT Raman tensors and χ⁽²⁾ with their ground state (19 atoms, 3×3×3 k-mesh, further k-points of its own for the field's response): 69 s on 16 vCPUs (AMD EPYC)."]}}